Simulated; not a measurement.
{"material": "amorphous HfAl₂O₅", "defect": "Fe in place of Al", "method": "These results are calculated by density functional theory, in the hybrid HSE06 unless a key names another functional. The film is modelled by 6 periodic cells, with no surface, which were chosen from 8 for a low energy and a wide gap. First the learned potential PET-MAD-S 1.6 quenched them from the melt at about 70 K/ps, with springs to keep hot anions from pairing. r²SCAN then aged each by keeping whichever of over 100 local disturbances lowered it, and r²SCAN+rVV10 relaxed it to zero stress. Plain r²SCAN then relaxed its atoms once more. Each site is a random Al atom of a cell. The film only relaxes about the defect, and isn't melted or annealed with it, so an impurity that was there during growth may be bonded otherwise. Our plane-wave PAW DFT code relaxed each charge at fixed volume and spin, first in r²SCAN (500 eV) from distorted starts and from the neighbouring charges' structures, and then in HSE06 (450 eV) from the best of those, at the k-point (¼, ¼, ¼), with Γ too for the band edges. Spin–orbit coupling and zero-point motion are left out. Charged cells have Kumagai and Oba's correction, and vertical levels that of Gake et al., both in our own code, with the film's dielectric constants from perturbation theory in r²SCAN, at Γ in one to three of its cells.", "known_error": "In our tests, mostly on vacancies, H and main-group guests in oxides and nitrides, a site's thermodynamic level in HSE06 moved by 0.05 eV in VASP at the same structures (root mean square), by 0.2 in a cell four times as large, and by 0.2 with 60% more starts, which moved a mean of six sites by 0.1. Most hardly moved, and a few by 1 eV or more. Those starts moved HSE06's vertical levels by 0.4 eV, and formation energies in both HSE06 and r²SCAN by 0.2, apart from two sites in Si₃N₄. Where we compared them, HSE06's gaps of such cells lay from about 1.5 eV under measured ones (SiO₂ and AlN) to about 1 over (Nb₂O₅), so whether a level near an edge is in a real film's gap isn't settled.", "check_against_measurements": "In HSE06, eleven vertical levels in amorphous oxides were 0.9 eV from measured absorption, photoemission and detrapping energies (root mean square), which misses our bar of 0.6, though an absorption also has the attraction that these leave out. The error in a change was 1.2 eV, against 2.1 for predicting none. HSE06's thermodynamic levels in two silicate glasses failed against redox potentials in melts: under 80% of pairs were in order, and changes were worse than predicting none. A melt compensates each charge and these cells don't, and the errors follow the defect's charge, by about 1 eV for each unit.", "definitions": "A level is the Fermi level at which two relaxed charges are equal in energy, whatever barrier lies between them. A vertical level keeps the atoms of its first charge, and has no attraction between electron and hole. Each method's edges are its own highest filled and lowest empty levels of the same cell with nothing added. They can be tail states, and they and the film's own traps can lie on the miscoordinated atoms that a fast quench leaves. U is the level at which a charge gains an electron less that at which it loses one. It is given only at sites where every carrier is on or beside the defect, and the spin on the Fe changes in both steps with no bond between anions made or broken, so its mean needn't be the difference of the mean levels. A carrier counts as spread if under about half of it lies in a sphere of 15 atoms' volume. So small a cell can't hold a shallow, hydrogen-like state. A state with no unpaired electron is spin-restricted. Each method has its own state of each charge, which is the lowest that it found, except that one with a spread carrier has to be 0.7 eV lower to count, and one with a carrier trapped elsewhere 0.5 eV. Charges that weren't tried can be lower, as the film itself can trap further carriers. A bond is any contact within 0.45 Å of the covalent radii's sum that no third atom bridges at over 80°. Formation energies have the Fermi level at the method's own valence edge, and exchange atoms with bcc Fe and fcc Al. They leave out what the glass itself gained, where undoing the defect shows a gain. If the Fe held all the change, its formal valence would be the charge plus 3.", "charges_tried": ["+1", "0", "−1", "−2"], "sites": 6, "levels": [{"charges": "+1/0", "above_valence_edge_in_hse06_ev": {"mean": 0.89, "standard_deviation": 0.14, "sites": 6}, "below_conduction_edge_in_hse06_ev": {"mean": 4.84, "standard_deviation": 0.19, "sites": 6}, "above_valence_edge_by_site_in_hse06_ev": [1.09, 0.82, 1.0, 0.84, 0.7, 0.9], "above_valence_edge_in_r2scan_ev": {"mean": 0.72, "standard_deviation": 0.15, "sites": 6}}, {"charges": "0/−1", "above_valence_edge_in_hse06_ev": {"mean": 3.58, "standard_deviation": 0.12, "sites": 6}, "below_conduction_edge_in_hse06_ev": {"mean": 2.15, "standard_deviation": 0.21, "sites": 6}, "above_valence_edge_by_site_in_hse06_ev": [3.74, 3.38, 3.64, 3.58, 3.6, 3.55], "above_valence_edge_in_r2scan_ev": {"mean": 3.0, "standard_deviation": 0.1, "sites": 6}}, {"charges": "−1/−2", "above_valence_edge_in_hse06_ev": {"mean": 5.42, "standard_deviation": 0.34, "sites": 6}, "below_conduction_edge_in_hse06_ev": {"mean": 0.31, "standard_deviation": 0.35, "sites": 6}, "above_valence_edge_by_site_in_hse06_ev": [5.53, 5.37, 5.93, 5.01, 5.11, 5.58], "above_valence_edge_where_all_carriers_are_on_or_beside_the_defect_in_hse06_ev": {"mean": 5.51, "standard_deviation": 0.3, "sites": 5}, "above_valence_edge_in_r2scan_ev": {"mean": 4.25, "standard_deviation": 0.25, "sites": 6}, "notes_on_hse06": ["At 2 of the 6 sites it lies above the conduction edge, so charge −2 is at best metastable.", "At 1 of the 6 sites a carrier lies mainly on the film's atoms beyond the defect's first neighbours at charge −2, in a trap that the film has anyway or that the defect made."]}], "vertical_levels": [{"from_charge": "+1", "to_charge": "0", "above_valence_edge_in_hse06_ev": {"mean": 2.51, "standard_deviation": 0.28, "sites": 6}, "below_conduction_edge_in_hse06_ev": {"mean": 3.23, "standard_deviation": 0.3, "sites": 6}, "above_valence_edge_by_site_in_hse06_ev": [2.63, 2.19, 2.56, 2.32, 2.98, 2.36]}, {"from_charge": "0", "to_charge": "+1", "above_valence_edge_in_hse06_ev": {"mean": -0.24, "standard_deviation": 0.08, "sites": 5}, "below_conduction_edge_in_hse06_ev": {"mean": 5.96, "standard_deviation": 0.16, "sites": 5}, "above_valence_edge_by_site_in_hse06_ev": [-0.1, -0.24, -0.28, -0.24, null, -0.32], "notes_on_hse06": ["At 5 of the 6 sites it lies within the valence band.", "At 1 of the 6 sites there is no value, as a carrier lay away from the defect, the orbital nearest the gap wasn't the defect's, the changed state wasn't found on it, or a calculation failed. The mean leaves such sites out."]}, {"from_charge": "0", "to_charge": "−1", "above_valence_edge_in_hse06_ev": {"mean": 4.8, "standard_deviation": 0.13, "sites": 6}, "below_conduction_edge_in_hse06_ev": {"mean": 0.93, "standard_deviation": 0.19, "sites": 6}, "above_valence_edge_by_site_in_hse06_ev": [4.88, 4.68, 4.82, 4.76, 5.0, 4.65]}, {"from_charge": "−1", "to_charge": "0", "above_valence_edge_in_hse06_ev": {"mean": 2.26, "standard_deviation": 0.3, "sites": 6}, "below_conduction_edge_in_hse06_ev": {"mean": 3.47, "standard_deviation": 0.36, "sites": 6}, "above_valence_edge_by_site_in_hse06_ev": [2.55, 2.06, 2.45, 2.37, 1.76, 2.4]}, {"from_charge": "−2", "to_charge": "−1", "above_valence_edge_in_hse06_ev": {"mean": 3.65, "standard_deviation": 0.39, "sites": 5}, "below_conduction_edge_in_hse06_ev": {"mean": 2.12, "standard_deviation": 0.39, "sites": 5}, "above_valence_edge_by_site_in_hse06_ev": [4.05, 3.67, 3.75, null, 3.01, 3.78], "notes_on_hse06": ["At 1 of the 6 sites there is no value, as a carrier lay away from the defect, the orbital nearest the gap wasn't the defect's, the changed state wasn't found on it, or a calculation failed. The mean leaves such sites out."]}], "u_by_charge_in_hse06_ev": {"0": {"mean": 2.69, "standard_deviation": 0.12, "sites": 6}, "−1": {"mean": 1.93, "standard_deviation": 0.29, "sites": 5}}, "states_in_hse06": [{"charge": "+1", "sites_by_where_its_carriers_lie": {"on or beside the defect": 6}, "sites_where_it_is_the_lowest_of_the_charges_tried_somewhere_in_the_gap": 6, "sites_by_unpaired_electrons": {"4": 6}, "sites_by_element_with_most_spin": {"Fe": 6}, "spin_on_the_added_Fe_where_the_state_has_unpaired_electrons": {"mean": 3.45, "standard_deviation": 0.04, "sites": 6}, "bonds_of_the_added_Fe": {"O": {"mean_number": 4.8, "mean_length_angstrom": 1.84}}, "formation_energy_in_r2scan_ev": {"mean": 3.72, "standard_deviation": 0.12, "sites": 6}}, {"charge": "0", "sites_by_where_its_carriers_lie": {"on or beside the defect": 6}, "sites_where_it_is_the_lowest_of_the_charges_tried_somewhere_in_the_gap": 6, "sites_by_unpaired_electrons": {"5": 6}, "sites_by_element_with_most_spin": {"Fe": 6}, "spin_on_the_added_Fe_where_the_state_has_unpaired_electrons": {"mean": 4.22, "standard_deviation": 0.02, "sites": 6}, "bonds_of_the_added_Fe": {"O": {"mean_number": 4.7, "mean_length_angstrom": 1.92}}, "formation_energy_in_r2scan_ev": {"mean": 4.44, "standard_deviation": 0.13, "sites": 6}}, {"charge": "−1", "sites_by_where_its_carriers_lie": {"on or beside the defect": 6}, "sites_where_it_is_the_lowest_of_the_charges_tried_somewhere_in_the_gap": 6, "sites_by_unpaired_electrons": {"4": 6}, "sites_by_element_with_most_spin": {"Fe": 6}, "spin_on_the_added_Fe_where_the_state_has_unpaired_electrons": {"mean": 3.65, "standard_deviation": 0.03, "sites": 6}, "bonds_of_the_added_Fe": {"O": {"mean_number": 4.7, "mean_length_angstrom": 2.02}}, "formation_energy_in_r2scan_ev": {"mean": 7.44, "standard_deviation": 0.15, "sites": 6}}, {"charge": "−2", "sites_by_where_its_carriers_lie": {"on or beside the defect": 5, "some trapped elsewhere in the film": 1}, "sites_where_it_is_the_lowest_of_the_charges_tried_somewhere_in_the_gap": 4, "sites_by_unpaired_electrons": {"3": 5, "5": 1}, "sites_by_element_with_most_spin": {"Fe": 6}, "the_guests_spin_and_bonds_are_of": "the 5 of these sites with no carrier elsewhere", "spin_on_the_added_Fe_where_the_state_has_unpaired_electrons": {"mean": 3.22, "standard_deviation": 0.05, "sites": 5}, "bonds_of_the_added_Fe": {"O": {"mean_number": 4.2, "mean_length_angstrom": 2.01}, "Al": {"mean_number": 0.2, "mean_length_angstrom": 2.98}}, "formation_energy_in_r2scan_ev": {"mean": 11.69, "standard_deviation": 0.36, "sites": 6}}], "film": {"cells": 6, "atoms_in_a_cell": {"Al": 28, "Hf": 14, "O": 70}, "atoms_of_all_its_cells_by_number_of_bonds_in_r2scan": {"Al": {"4": 67, "5": 84, "6": 17}, "Hf": {"5": 4, "6": 35, "7": 39, "8": 6}, "O": {"2": 12, "3": 315, "4": 93}}, "density_in_r2scan_rvv10_g_per_cm3": 5.79, "static_dielectric_constant_in_r2scan": 13.41, "electronic_dielectric_constant_in_r2scan": 3.41, "gap_in_hse06_ev": 5.73, "gap_in_r2scan_ev": 4.59, "cells_found_to_trap_one_hole_stably_with_nothing_added_in_hse06": "6 of 6", "level_of_that_hole_above_valence_edge_in_hse06_ev": {"mean": 0.83, "standard_deviation": 0.22, "sites": 6}, "cells_found_to_trap_one_electron_stably_with_nothing_added_in_hse06": "6 of 6", "level_of_that_electron_above_valence_edge_in_hse06_ev": {"mean": 5.22, "standard_deviation": 0.3, "sites": 6}}, "run_times": ["a batch of r²SCAN relaxations in our DFT code, 93 runs (112 atoms): 14 to 1,050 s each on 16 vCPUs (AMD EPYC, Intel Xeon).", "a batch of r²SCAN single points in our DFT code, 6 runs (112 atoms): 10 to 14 s each on 16 vCPUs (AMD EPYC).", "a batch of HSE06 relaxations in our DFT code, 39 runs (112 atoms): 76 to 3,533 s each on 16 vCPUs (AMD EPYC).", "a batch of HSE06 single points in our DFT code, 12 runs (112 atoms): 27 to 1,507 s each on 16 vCPUs (AMD EPYC)."]}